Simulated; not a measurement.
{"formula": "Zr2CS", "space_group": "P6_3/mmc", "property": "Seebeck coefficient against doping and temperature", "of": {"carriers": "electrons"}, "method": {"name": "Boltzmann equation at a constant relaxation time, on r²SCAN's bands with spin–orbit coupling", "program": "The DFT code and BoltzTraP2 26.3.1", "known_error": "In our tests on six undoped semimetals at 300 K, it had the wrong sign in four, and missed the measured coefficients by 9 to 177 μV/K. In later tests with the DFT code on ScAs and WSi₂, whose bands overlap by over 1 eV, it had the right signs, and missed their small coefficients by up to 7 μV/K. Our only test on a doped crystal whose bands overlap by over 0.1 eV in r²SCAN was Cu₃SbSe₄, which is really a semiconductor, and there it missed measured coefficients by up to 340 μV/K."}, "notes": ["Each mass is that of one parabolic band with as many electrons and the same conductivity or Seebeck coefficient. Those are of the electrons alone, and count the undoped crystal's own among them.", "The values without an axis are for grains of all orientations side by side.", "While one sign of carrier conducts, the coefficient depends on how the relaxation time changes with energy, and not on its length. The second set of values has scattering in proportion to the density of states, which in doped crystals missed measurements by more, nearly always falling short, and sometimes had the wrong sign. Among undoped semimetals it had the measured sign in CoSi, NbP, NbAs, TaAs and ScAs, but on r²SCAN's bands not in Fe₂VAl.", "Doping only moves the Fermi level in the static crystal's bands, which is crude at 10²¹ per cm³. Phonon drag and polarons are left out, and whether the crystal can be so doped or so heated isn't calculated."], "caution": "Some of these results are doubtful; see the notes after them.", "structure": {"cell": {"a": 3.427, "c": 12.2}, "sites": [["Zr", "4f", "1/3", "2/3", 0.6003], ["C", "2a", 0, 0, 0], ["S", "2c", "1/3", "2/3", 0.25]], "relaxed_in": "r²SCAN", "starting_structure": "a measured one from the Crystallography Open Database"}, "values": {"seebeck_coefficient_microvolt_per_K": null}, "ground_state": {"method": "r²SCAN", "program": "dft", "energy_above_hull_meV_per_atom": 0, "magnetic_order": "none"}, "notes_on_the_results": {"notes": ["The interpolation puts a band edge 62 meV beyond every calculated level, which is more than our check allows. So the figures are only a guide, and aren't counted as this crystal's values.", "The undoped crystal's own electrons and holes change the coefficient by 10 μV/K or more up to 10²¹ per cm³ at 300 K, up to 10²¹ at 600 K and up to 10²¹ at 900 K, and the second set's often at heavier doping and lower temperature too. Those values hang on the overlap, and on giving electrons and holes the same relaxation time. r²SCAN can close a real gap.", "The bands have an overlap of 0.94 eV, against an overlap of 0.98 eV without spin–orbit coupling. A narrow gap or an overlap can change much with the method, and these results with it.", "Within 0.3 eV of their bottom, the conduction bands have minima at a point near k = (0.2, 0.2, 0.06) (6 valleys) and at a point near k = (0.12, 0.12, 0.08) (10 valleys, 0.17 eV higher). Here k is in the reciprocal axes of the conventional cell. Valleys with a barrier of under 15 meV between them count as one.", "BoltzTraP2 interpolated the bands from 653 k-points that symmetry leaves distinct, and misses further points in and around the overlap by about 8 meV.", "If the real crystal has a gap, even HSE06 may leave it too narrow or closed, since the structure was relaxed without one, which can move the bonds that set it.", "The undoped values hang on the overlap, and the coefficient above all on the assumption that electrons and holes have the same relaxation time. At 300, 600 and 900 K the two sets disagree even in its sign, so the bands alone don't settle it.", "The highest power factor is sought among the dopings of 10¹⁷ to 10²¹ per cm³ that give the coefficient the carriers' own sign, and leave the Fermi level within 0.5 eV of the overlap. At 300, 600 and 900 K it is still rising at one of those limits. At 300, 600 and 900 K its coefficient is under 100 μV/K in size, so the carriers' own conduction of heat would leave a poor thermoelectric."]}, "run_times": {"this_property": ["r²SCAN+SOC single point with band energies, 4 runs (8 atoms, 576 k-points): from 10 s (bands at 32 k-points) to 28 s (bands at 249 k-points) on 16 vCPUs (AMD EPYC), summing to 82 s.", "BoltzTraP2, band interpolation and Boltzmann transport (8 atoms, 8 bands, 653 irreducible k-points): 30 s on 4 vCPUs (AMD EPYC).", "BoltzTraP2, band interpolation and search for valleys (8 atoms, 8 bands, 653 irreducible k-points): 26 s on 4 vCPUs (AMD EPYC).", "Together these used 26 vCPU-minutes."]}}